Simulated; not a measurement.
{"formula": "Fe3Rh4Si", "space_group": "I4/mmm", "property": "magnetic ground state among collinear orders", "method": {"name": "r²SCAN", "program": "dft", "known_error": "On metals of V to Ni other than oxides and halides in our tests, it told rightly whether a magnet has a net moment or is an antiferromagnet in 82 of 96, made strong magnets' net moments 14% too large on average, and gave moments to 13 of 22 that have no magnetic order. Its competing phases and elements may have used any of our builds. Put on one zero, their energies agreed within 0.13 meV per atom in nine of ten, but about one magnetic run in fifty ended in another state."}, "notes": ["The moments are spins alone, and a site's is that within a sphere whose radius is about 0.4 of its atom's shortest bond.", "A label such as Fe1 counts that element's sites, in the structure's order.", "Moments that are too large can reverse the polarisation's sign, as they do in iron.", "r²SCAN puts the magnetic metals Cr, Fe and Co too low in energy beside many of their compounds, so one that has been made can seem unstable, most of all where that element is among its competing phases.", "In our tests r²SCAN made most magnetic metals' net moments too large, a few by over half. A weak moment can be several times too large, and even a large one may not be real."], "caution": "Some of these results are doubtful; see the notes after them.", "structure": {"cell": {"a": 4.077, "c": 12.659}, "sites": [["Fe", "2a", 0, 0, 0], ["Fe", "4e", 0, 0, 0.2504], ["Rh", "8g", 0, 0.5, 0.1173], ["Si", "2b", 0, 0, 0.5]], "relaxed_in": "r²SCAN", "starting_structure": "a calculated one from the Alexandria database"}, "values": {"magnetic_order": "ferromagnetic", "kind_of_order_is_decided_in_this_method": true, "net_moment_μB_per_formula_unit": 12.56, "magnetisation_T": 1.39, "site_moments_μB": {"Fe1": 3.34, "Fe2": 3.38, "Rh": 0.7, "Si": -0.03}, "spin_polarisation_at_fermi_level_percent": -51, "list_of_orders": [{"order": "parallel spins", "energy_meV_per_magnetic_atom": 0}, {"order": "spins opposed in all of the Fe2–Fe2 pairs at 2.88 Å, all of the Fe1–Fe2 pairs at 3.17 Å and none of the Fe1–Fe1 pairs at 4.08 Å", "energy_meV_per_magnetic_atom": 13.2}, {"order": "spins opposed in none of the Fe2–Fe2 pairs at 2.88 Å, half of the Fe1–Fe2 pairs at 3.17 Å and none of the Fe1–Fe1 pairs at 4.08 Å", "energy_meV_per_magnetic_atom": 56}]}, "ground_state": {"method": "r²SCAN", "program": "dft", "energy_above_hull_meV_per_atom": 19}, "notes_on_the_results": {"notes": ["By their coarse meshes of k-points, the list's energies can be several meV off.", "The polarisation is averaged over about 0.1 eV, and is negative since it favours the minority spin.", "This is the lowest state found from 12 collinear starts. The list's distances and energies, per Fe, are from rougher runs with fewer k-points, on the structure relaxed from parallel spins. With the two compared states relaxed and with the full k-points, the best other state lies 13.2 meV per Fe higher. The list leaves out further states, from +73 up.", "The ground state leaves out spin–orbit coupling, which is strong on Rh, and can change or remove the moments, and with them the order and any gap."]}}